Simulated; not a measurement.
{"formula": "Rb5Li6B11O22", "space_group": "C2", "property": "relaxed structure and ground state", "method": {"name": "revPBE", "program": "dft", "in_general": "The crystal is relaxed with density functional theory in a plane-wave PAW code, using revPBE, a GGA functional, with spin. DFT starts from a learned potential's guess (PET-MAD or PET-OMat) where that lies near the starting structure, and from the starting structure too where the guess goes far. A few collinear magnetic orders are tried wherever a moment survives, and the relaxation keeps the starting symmetry unless such an order lowers it. All this is at 0 K, for perfectly ordered crystals, without zero-point energy, spin–orbit coupling, a Hubbard U or long-range dispersion forces."}, "values": {"volume_Å3_per_atom": 13.44, "density_g_per_cm3": 2.64, "formation_energy_eV_per_atom": -2.225, "band_gap_eV": 4.39, "least_direct_gap_eV": 4.54, "magnetic_order": "none"}, "structure": {"cell": {"a": 12.012, "b": 7.243, "c": 14.318, "beta": 108.34}, "sites": [["Rb", "2a", 0, 0, 0], ["Rb", "4c", 0.1776, 0.1521, 0.7837], ["Rb", "4c", 0.1959, 0.3484, 0.4131], ["Li", "4c", 0.087, 0.5194, 0.5918], ["Li", "4c", 0.2042, 0.3247, 0.0472], ["Li", "4c", 0.2327, 0.677, 0.7646], ["B", "2b", 0, 0.1379, 0.5], ["B", "4c", 0.0055, 0.8446, 0.4115], ["B", "4c", 0.0169, 0.7117, 0.7606], ["B", "4c", 0.046, 0.4267, 0.1639], ["B", "4c", 0.1479, 0.5687, 0.9228], ["B", "4c", 0.1505, 0.9064, 0.321], ["O", "2b", 0, 0.3258, 0.5], ["O", "2b", 0, 0.74, 0.5], ["O", "4c", 0.0439, 0.0356, 0.5881], ["O", "4c", 0.048, 0.5319, 0.2462], ["O", "4c", 0.0635, 0.427, 0.9152], ["O", "4c", 0.0633, 0.738, 0.6772], ["O", "4c", 0.0625, 0.8623, 0.2318], ["O", "4c", 0.124, 0.7086, 0.8515], ["O", "4c", 0.1289, 0.8646, 0.4096], ["O", "4c", 0.1374, 0.3257, 0.1581], ["O", "4c", 0.2471, 0.4854, 0.6784], ["O", "4c", 0.2504, 0.0669, 0.003]], "relaxed_in": "revPBE", "starting_structure": "a measured one from the Crystallography Open Database", "before_relaxation": {"space_group": "C2", "cell": {"a": 11.625, "b": 7.101, "c": 13.744, "beta": 106.87}, "sites": [["Rb", "2a", 0, 0, 0], ["Rb", "4c", 0.1758, 0.1466, 0.7871], ["Rb", "4c", 0.2034, 0.3501, 0.4114], ["Li", "4c", 0.0799, 0.5226, 0.5963], ["Li", "4c", 0.2077, 0.3151, 0.0458], ["Li", "4c", 0.2266, 0.6755, 0.7673], ["B", "2b", 0, 0.1541, 0.5], ["B", "4c", 0.0058, 0.8561, 0.4099], ["B", "4c", 0.0134, 0.7168, 0.7655], ["B", "4c", 0.048, 0.4195, 0.1646], ["B", "4c", 0.1471, 0.5635, 0.9269], ["B", "4c", 0.1573, 0.9113, 0.3168], ["O", "2b", 0, 0.3392, 0.5], ["O", "2b", 0, 0.7504, 0.5], ["O", "4c", 0.0457, 0.0479, 0.5894], ["O", "4c", 0.0498, 0.5354, 0.2453], ["O", "4c", 0.0629, 0.416, 0.9139], ["O", "4c", 0.0642, 0.7543, 0.6813], ["O", "4c", 0.0698, 0.8657, 0.225], ["O", "4c", 0.1184, 0.7156, 0.8587], ["O", "4c", 0.1306, 0.8768, 0.4061], ["O", "4c", 0.14, 0.3174, 0.1591], ["O", "4c", 0.2362, 0.4804, 0.6836], ["O", "4c", 0.2495, 0.0596, 0.0011]]}}, "measured": ["Measured at 153 K: a = 11.625 Å, b = 7.101 Å, c = 13.744 Å and β = 106.87° (Yang et al., Crystal Growth & Design, 2011; COD 4500907). The relaxed volume is 8.9% larger. In the measured cell, the relaxed fractional coordinates put every atom within 0.17 Å of its measured place."], "notes_on_the_results": {"notes": ["Relaxed Rb₅Li₆B₁₁O₂₂: space group C2, 44 atoms in the primitive cell, 13.44 Å³ per atom, 2.64 g/cm³", "Neighbours: Rb1 has 10 O at 3.03 to 3.63 Å and 2 Li at 3.31 Å [4 more O at 4.35 to 4.46 Å]. Rb2 has 10 O at 2.88 to 3.56 Å and 2 Li at 3.37 and 3.53 Å [1 more O at 3.79 Å]. Rb3 has 9 O at 2.74 to 3.61 Å and 1 Li at 3.18 Å [1 more O at 3.66 Å]. Li1 has 4 O at 1.95 to 2.12 Å [LiO₄, with angles of 70 to 142°]. Li2 has 5 O at 1.99 to 2.28 Å. Li3 has 4 O at 1.90 to 2.08 Å [LiO₄, with angles of 70 to 134°]. B1, B4, B5 and B6 have 3 O at 1.34 to 1.44 Å. B2 and B3 have 4 O at 1.48 to 1.52 Å. O1, O10, O11 and O12 have 1 B at 1.34 to 1.36 Å, 2 Li at 1.90 to 2.10 Å and 2 Rb at 2.99 to 3.33 Å. O2 and O6 have 2 B at 1.48 to 1.50 Å (119 to 120° apart) and 2 Li at 2.07 to 2.12 Å. O3 has 2 B at 1.41 and 1.51 Å (117° apart) and 2 Rb at 2.88 and 3.41 Å. O4 and O9 have 2 B at 1.40 to 1.51 Å (120 to 123° apart) and 1 Rb at 2.74 to 2.82 Å. O5 has 2 B at 1.42 and 1.44 Å (121° apart), 1 Li at 2.23 Å and 2 Rb at 3.32 and 3.49 Å. O7 has 2 B at 1.41 and 1.48 Å (115° apart) and 3 Rb (1 at 3.32, 1 at 3.52 and 1 at 3.54 Å). O8 has 2 B at 1.40 and 1.52 Å (124° apart), 2 Li at 2.08 and 2.28 Å and 2 Rb at 3.47 and 3.63 Å. The shortest Li–B distance is 2.45 Å, Li–Li 2.77 Å and Rb–B 3.35 Å.", "Formation energy: −2.225 eV per atom, from bcc Rb (space group Im-3m), bcc Li (space group Im-3m), α-rhombohedral B (space group R-3m) and O₂ molecules.", "Magnetism: no moments survive from a start with parallel spins.", "Band gap (revPBE): 4.39 eV, indirect, from a point near k = (0, 0.67, 0) to Γ. The least direct gap is 4.54 eV, at Γ. Here k is in the reciprocal axes of the conventional cell."]}, "run_times": {"this_calculation": ["The learned potential PET-MAD, first guess at the structure, which DFT may not use (44 atoms): 37 s on 4 vCPUs (Intel Xeon).", "revPBE single point, 2 runs (44 atoms): 17 s (24 k-points, spin-polarised) and 21 s (72 k-points) on 16 vCPUs (AMD EPYC).", "revPBE relaxation (44 atoms, 24 k-points, 8 steps): 17 s on 16 vCPUs (AMD EPYC).", "revPBE single point with band energies, 2 runs (44 atoms, 24 k-points): 12 s (bands at 15 k-points) and 25 s (bands at 53 k-points) on 16 vCPUs (AMD EPYC).", "Together these used 27 vCPU-minutes."]}}